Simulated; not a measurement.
{"step": "AlF2I* → AlF2* + I*", "face": "γ-TiAl(110)", "about": "Part of a network of reactions for the thermal atomic layer deposition of TiAl on itself. The slab was cut from the crystal at rev-vdW-DF2's lattice (a = 2.808, c = 4.064 Å), and is 8.4 Å thick, with its lowest 57% of atoms held and Al outermost. Its indices are those of the usual four-atom cell, whose a is √2 times that one. In rev-vdW-DF2 it had the lowest surface energy, by only 1 to 3%, of 8 endings of 5 low-index faces that aren't polar, each in its smallest cell, at chemical potentials midway between those of the film's equilibria with its two neighbouring solids. In rev-vdW-DF2's tests of this slab with Cl, CO and an adatom, a finer k-mesh than the energies' moved an energy of adsorption by up to 0.02 eV (1.3%), a wider cell (where the site was the same) by 0.02 eV (1.4%), and more held layers by 0.09 eV (6.0%), where the percentages are of those energies' mean size. The film is taken to be this form of the crystal, though it may grow in another, or be amorphous. The clean slab has no moment in rev-vdW-DF2, but r²SCAN+rVV10 has a magnetic state that is 5 meV an atom lower, which isn't used.", "method": "Plane-wave PAW DFT in our DFT code. rev-vdW-DF2 made the structures and vibrations, from starts that learned potentials proposed, and r²SCAN+rVV10, optB88-vdW and RPBE are single points on those structures. optB88-vdW is close kin to rev-vdW-DF2, so their agreement shows little, and RPBE has no dispersion, so it binds large fragments too weakly. A star marks what is adsorbed. Each fragment is alone in its cell on a clean face, where a film that grows is crowded and rough. Energies are electronic, with no zero-point energy unless they say so. The slab is Al48Ti36, with its lowest 48 atoms held, in a cell of 1.37 nm² by 25 Å, with a dipole correction. Its k-mesh is 2×2 shifted for structures and 3×3 for energies, which are extrapolated from a Gaussian smearing of 0.2 eV. Each energy had a search for lower electronic states. rev-vdW-DF2's also tested for a magnet, and the other methods have spin only where it found one. Wavenumbers are with the slab held still, so by the reduced mass the stretch of a bond to one of its atoms is too low, by up to about half where that atom is much the lighter. Reactants and products are each at their lowest found, and apart, from runs that aren't among those timed here. Free molecules and solids were relaxed in rev-vdW-DF2 too, in cells and meshes of their own, and each method has one cutoff for them and the slab. Atoms count as bonded within 1.22 times the sum of their covalent radii plus 0.1 Å, and hollows of different stacking aren't told apart.", "search": "The learned potential PET-MAD began 18 scans and 40 guesses with the bonds half made, and refined the lowest, which it also tried at 24 other places. Another learned potential climbed from 32 copies of the lowest tops. DFT tried 4 of the lowest paths, and a lower one may exist. Moves between sites and conformers are taken to be faster than the step. One calculator jumped between all these structures, which is the likely cause of any warning on its trajectory's energy.", "known_errors": ["Against 15 barriers of small molecules on Ru, Rh, Ir and NiAl, derived from measurements (three are those of functionals that match molecular beams, one of them RPBE), the mean absolute error was 0.41 eV (46% of the mean size) in rev-vdW-DF2, 0.50 (55%) in r²SCAN+rVV10, 0.35 (39%) in optB88-vdW and 0.16 (18%) in RPBE. On average rev-vdW-DF2 put the 7 from the gas 0.56 eV (77%) too low, the 5 splittings on the surface 0.29 eV (31%) too low and the 3 recombinations 0.28 eV (22%) too high. In rev-vdW-DF2, 29 differences between them of over 0.2 eV (0.87 on average) were 58% off, and 86% had the right sign. So rev-vdW-DF2 missed our pass mark (0.2 eV and 25%, with differences under 50% off and 85% right in sign). RPBE met it. Trends between faces are barely tested. No measured case had a halogen, a precursor or a large ligand, or was on Mo or a silicide.", "In all 26 whole reactions that were checked against tabulated enthalpies (of metal halides, carbonyls and RuO₄), all four methods put the way from the gaseous precursor to the film too far uphill, by a mean 1.6 to 1.9 eV a molecule (47% to 57% of the mean size). Their spread doesn't show this error, and how it's shared among the steps is unknown.", "A random 162 steps were searched again on PET-MAD alone, about three times as hard and from another seed. In rev-vdW-DF2 its top was over 0.1 eV lower (about 14% of a typical barrier) in 24, and that much higher in 11. Only 10 of the lower ones were converged saddles that lead to the products, and those were at most 0.5 eV lower.", "As a test of the program alone, VASP made r²SCAN+rVV10 single points on the same structures for 1099 steps of smaller fragments without spin. Its barriers differed from our DFT code's by a mean 0.004 eV (0.6% of their mean size), and by at most 0.03."], "outcome": "The top is a saddle that was converged on DFT's forces, with a negative curvature along its mode. DFT relaxations from its two sides gave the structures before and after it. Those could stop at 0.05 eV/Å, so either may be a shelf and no true minimum.", "top_above_the_reactants_eV": {"rev-vdW-DF2": 0.24, "r²SCAN+rVV10": 0.3, "optB88-vdW": 0.27, "RPBE": 0.23, "range": "0.07 eV, 27% of their mean size (0.06 eV without RPBE)"}, "top_above_the_free_molecule_eV": {"rev-vdW-DF2": -2.04, "r²SCAN+rVV10": -2.25, "optB88-vdW": -2.04, "RPBE": -1.36, "range": "0.89 eV, 46% of their mean size (0.21 eV without RPBE)", "signs": "agree"}, "reaction_energy_eV": {"rev-vdW-DF2": 0.26, "r²SCAN+rVV10": 0.34, "optB88-vdW": 0.29, "RPBE": 0.21, "range": "0.13 eV, 47% of their mean size (0.08 eV without RPBE)", "signs": "agree"}, "rates": {"about": "By transition-state theory, at kT/h over the highest in free energy of the top and the two sides, with no tunnelling, diffusion or count of equivalent paths. Where two fragments meet, a constant is per site, and is to be multiplied by both coverages. The adsorbate's atoms vibrate harmonically on a rigid slab, with imaginary modes and those under 50 cm⁻¹ raised to that, which understates the entropy of what is loosely bound.", "°C": [200, 300, 400], "forward": {"rev-vdW-DF2_zero_point_change_to_the_top_eV": -0.01, "rev-vdW-DF2_prefactor_over_the_top_at_300_°C_per_s": "5.5e+12", "log10_rate_constant_per_s": {"rev-vdW-DF2": [10.2, 10.7, 11.0], "r²SCAN+rVV10": [9.7, 10.2, 10.6], "optB88-vdW": [10.0, 10.5, 10.8], "RPBE": [10.4, 10.8, 11.1], "range": [0.7, 0.6, 0.5], "range_without_RPBE": [0.5, 0.5, 0.4]}}, "backward": {"rev-vdW-DF2_zero_point_change_to_the_top_eV": 0.0, "rev-vdW-DF2_prefactor_over_the_top_at_300_°C_per_s": "1.0e+12", "log10_rate_constant_per_s": {"rev-vdW-DF2": [12.2, 12.2, 12.1], "r²SCAN+rVV10": [12.5, 12.4, 12.3], "optB88-vdW": [12.2, 12.2, 12.2], "RPBE": [11.8, 11.9, 11.9], "range": [0.7, 0.5, 0.4], "range_without_RPBE": [0.3, 0.2, 0.2]}}, "from_the_gas": {"about": "Of an ideal gas that is trapped at every collision, and then either leaves or takes this step, on 15 sites a nm².", "collisions_per_site_and_s_at_10_Pa": [5800.0, 5300.0, 4900.0], "log10_chance_per_collision": {"rev-vdW-DF2": [0.0, 0.0, 0.0], "r²SCAN+rVV10": [0.0, 0.0, 0.0], "optB88-vdW": [0.0, 0.0, 0.0], "RPBE": [0.0, 0.0, 0.0], "range": [0.0, 0.0, 0.0], "range_without_RPBE": [0.0, 0.0, 0.0]}}}, "in_rev-vdW-DF2": {"apart": {"AlF2I*": "Al to 4 Al and 1 Ti; F to 1 Al (×2)", "AlF2*": "Al to 4 Al and 1 Ti; F to 1 Al", "I*": "I to 2 Al"}, "along_the_path": {"before": {"eV_against_the_top_on_the_structures_mesh": -0.08, "parting_Al1–I4_Å": 2.72, "bonded": "Al to 4 Al and 1 Ti; F to 1 Al; I to 1 Al"}, "top": {"eV_against_the_top_on_the_structures_mesh": 0.0, "parting_Al1–I4_Å": 3.09, "bonded": "Al to 4 Al and 1 Ti; F to 1 Al; I to 2 Al"}, "after": {"eV_against_the_top_on_the_structures_mesh": -0.03, "parting_Al1–I4_Å": 3.57, "bonded": "Al to 4 Al and 1 Ti; F to 1 Al; I to 2 Al"}}, "at_the_top": {"bonds_to_the_slab_Å": {"Al1–Ti(s)": [2.68], "Al1–Al(s)": [2.74, 2.81, 3.01, 3.08], "F3–Al(s)": [1.89], "I4–Al(s)": [2.77, 3.17]}, "own_bonds_Å": {"Al1–F2": 1.68, "Al1–F3": 1.84, "Al1–I4": 3.09}, "bader_charge_e": -1.24, "bader_charges_e": {"Al1": 1.28, "F2": -0.89, "F3": -0.97, "I4": -0.66}, "work_function_eV": {"clean": 4.29, "with_it": 4.88}, "d_band_centre_of_the_bonded_atoms_when_clean_eV": 1.13, "largest_move_of_a_slab_atom_Å": 0.19, "wavenumbers_cm-1": "28i 32 82 93 108 127 152 189 214 335 477 771", "structure_Å": "Al1 0.00 0.00 1.43; F2 -0.29 0.97 2.76; F3 1.48 -0.99 1.90; I4 -1.91 -2.11 2.62; Ti(s) -0.05 0.27 -1.24; Al(s) -2.20 -1.10 0.06; Al(s) 2.11 -1.16 0.13; Al(s) -2.15 1.69 -0.01; Al(s) 2.01 1.69 -0.03; Al(s) -2.09 -3.93 0.03"}}, "notes": ["No barrier was sought between the gas and its adsorbed state.", "In r²SCAN+rVV10 the top lies below the reactants or the products, so the barrier is only the rise to the higher of those."], "run_times": ["a search for a fragment's poses with the learned potential PET-MAD (88 atoms): 456 s on 16 vCPUs (AMD EPYC).", "a search for a step's saddles with the learned potential PET-MAD (88 atoms): 815 s on 16 vCPUs (AMD EPYC).", "rev-vdW-DF2 search for a saddle and its ends in our DFT code, with the learned potential PET-MAD choosing the steps, 2 runs (88 atoms): 312 to 1,681 s each on 16 vCPUs (AMD EPYC, Intel Xeon).", "rev-vdW-DF2 relaxation of a slab in our DFT code (84 atoms): 24 s on 16 vCPUs (AMD EPYC).", "rev-vdW-DF2 single point on a slab in our DFT code, with a search for lower electronic states, 3 runs (84 to 88 atoms): 22 to 886 s each on 16 vCPUs (AMD EPYC, Intel Xeon).", "r²SCAN+rVV10 single point on a slab in our DFT code, with a search for lower electronic states, 2 runs (84 to 88 atoms): 85 to 137 s each on 16 vCPUs (AMD EPYC).", "optB88-vdW single point on a slab in our DFT code, with a search for lower electronic states, 2 runs (84 to 88 atoms): 35 to 38 s each on 16 vCPUs (AMD EPYC).", "RPBE single point on a slab in our DFT code, with a search for lower electronic states, 2 runs (84 to 88 atoms): 26 to 48 s each on 16 vCPUs (AMD EPYC, Intel Xeon).", "searches for saddles and their ends with a learned potential, and not DFT (88 atoms): 16 s on one shared H100.", "rev-vdW-DF2 force constants of an adsorbate by finite differences in our DFT code (88 atoms): 285 s on 16 vCPUs (AMD EPYC)."]}